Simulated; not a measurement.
{"formula": "KLaPdO3", "space_group": "C2/m", "property": "lattice thermal conductivity", "of": {"temperature_K": 300}, "method": {"name": "the phonons' Boltzmann equation with three-phonon, four-phonon and isotope scattering, and wave-like tunnelling between branches, on forces from r²SCAN", "program": "The DFT code, phono3py 4.13 and FourPhonon 1.3, with our own scripts for the force constants", "known_error": "In our test of r²SCAN near 300 K on 7 crystals with such strongly damped phonons, it was typically a factor of 1.4 from the measured value, and mostly too low."}, "notes": ["The conductivity is a mean over directions, for the perfect lattice as it is at 0 K, whether or not that survives to this temperature.", "The force constants were fitted to the forces in 118 randomly displaced supercells, with Born charges found by perturbation theory with r²SCAN.", "The strongest bonds set the cubic forces' share, which says little of a loosely held atom.", "The carriers' medians are weighted by the heat that each mode carries, and that of the free path needn't be the product of the other two. These medians follow whichever modes still carry the heat, so more scattering can raise them.", "The carriers' speed along a direction is only its part that way, and the figures that name no direction are of the mean.", "Branches are counted from the lowest at each wavevector.", "The phonons' mesh has 910 wavevectors, and a listed mode's share of the heat is that of all its equivalent wavevectors together. The modes nearest Γ also stand for the longer waves that the mesh misses, so their shares, and those of the lowest frequencies, depend on the mesh.", "Tunnelling between branches is in the conductivity, and is left out of the shares of the heat and of the medians.", "Wavevectors q are in the reciprocal axes of the conventional cell."], "caution": "Some of these results are doubtful; see the notes after them.", "structure": {"cell": {"a": 13.437, "b": 3.987, "c": 7.455, "beta": 105.69}, "sites": [["K", "4i", 0.1415, 0, 0.0654], ["La", "4i", 0.1504, 0, 0.5843], ["Pd", "4i", 0.4935, 0, 0.728], ["O", "4i", 0.0069, 0, 0.3028], ["O", "4i", 0.3338, 0, 0.6375], ["O", "4i", 0.3492, 0, 0.2132]], "relaxed_in": "r²SCAN", "starting_structure": "a measured one from the Crystallography Open Database"}, "values": {"conductivity_W_per_m_K": 3.9, "conductivity_by_axis_W_per_m_K": {"a": 4.9, "b": 5.2, "c": 1.6}, "principal_conductivities_W_per_m_K": [1.5, 5.0, 5.2], "isotopically_pure_conductivity_W_per_m_K": 3.9, "conductivity_in_100_nm_grains_W_per_m_K": 2.6, "conductivity_by_axis_within_one_100_nm_grain_W_per_m_K": {"a": 3.0, "b": 3.8, "c": 1.2}, "frequency_below_which_heat_is_carried_in_100_nm_grains_cm-1": {"50%": 68, "90%": 310}, "percent_of_heat_by_the_lowest_three_branches_in_100_nm_grains": 61, "lattice_thermal_diffusivity_mm2_per_s": 1.7, "isochoric_heat_capacity_MJ_per_m3_K": 2.22, "heat_carriers": {"median_free_path_nm": 33, "median_speed_km_per_s": 2.9, "median_lifetime_ps": 11, "percent_of_heat_capacity_that_carries_half_the_heat": 0.59}, "heat_carriers_along_the_best_direction": {"median_speed_km_per_s": 2.5, "median_lifetime_ps": 7.5, "percent_of_heat_capacity_that_carries_half_the_heat": 0.63}, "heat_carriers_along_the_worst_direction": {"median_speed_km_per_s": 1.6, "median_lifetime_ps": 12, "percent_of_heat_capacity_that_carries_half_the_heat": 0.24}, "frequency_below_which_heat_is_carried_cm-1": {"50%": 51, "90%": 188}, "percent_of_heat_by_frequency_cm-1": {"0 to 50": 50, "50 to 100": 28, "100 to 150": 9, "150 to 200": 4, "200 to 250": 2, "250 to 300": 1, "300 to 350": 0, "350 to 400": 0, "400 to 450": 0, "450 to 500": 2, "over 500": 4}, "percent_of_heat_by_branch": {"1": 13, "2": 32, "3": 29, "4": 3, "5": 2, "6": 1, "7 to 36": 20}, "modes_that_carry_the_most_heat": [{"branch": 2, "at": "q = (1/5, 0, 0)", "equivalent_wavevectors": 2, "frequency_cm-1": 16, "speed_km_per_s": 3.1, "lifetime_ps": 370, "percent_of_heat": 7.0}, {"branch": 3, "at": "q = (1/5, 1/13, 0)", "equivalent_wavevectors": 4, "frequency_cm-1": 49, "speed_km_per_s": 5.8, "lifetime_ps": 26, "percent_of_heat": 3.6}, {"branch": 2, "at": "q = (0, 1/13, 0)", "equivalent_wavevectors": 2, "frequency_cm-1": 20, "speed_km_per_s": 3.0, "lifetime_ps": 110, "percent_of_heat": 2.7}, {"branch": 3, "at": "q = (0, 1/13, 0)", "equivalent_wavevectors": 2, "frequency_cm-1": 42, "speed_km_per_s": 6.2, "lifetime_ps": 27, "percent_of_heat": 2.7}, {"branch": 3, "at": "q = (0, 1/13, 1/7)", "equivalent_wavevectors": 4, "frequency_cm-1": 45, "speed_km_per_s": 5.5, "lifetime_ps": 14, "percent_of_heat": 1.9}, {"branch": 3, "at": "q = (1/5, 0, 0)", "equivalent_wavevectors": 2, "frequency_cm-1": 30, "speed_km_per_s": 5.8, "lifetime_ps": 28, "percent_of_heat": 1.9}, {"branch": 3, "at": "q = (1/5, 1/13, −1/7)", "equivalent_wavevectors": 4, "frequency_cm-1": 49, "speed_km_per_s": 5.5, "lifetime_ps": 15, "percent_of_heat": 1.8}, {"branch": 3, "at": "q = (1/5, 0, −1/7)", "equivalent_wavevectors": 2, "frequency_cm-1": 31, "speed_km_per_s": 4.8, "lifetime_ps": 28, "percent_of_heat": 1.6}], "heat_capacity_weighted_anharmonic_linewidth_percent_of_frequency": 4.3, "cubic_forces_at_classical_thermal_displacements_percent_of_harmonic": 19, "four_phonon_percent_of_heat_carrying_phonons_scattering": 9, "tunnelling_percent_of_conductivity": 8}, "ground_state": {"method": "r²SCAN", "program": "dft", "energy_above_hull_meV_per_atom": 0, "magnetic_order": "none"}, "notes_on_the_results": {"notes": ["The direction of the lowest principal value lies 4° from the normal to a and b.", "The conductivity would be 11% higher without four-phonon scattering, and unchanged in the relaxation-time approximation.", "Our own correction for the longest sound waves, which phono3py's mesh samples poorly, gives 12% of the conductivity.", "The grains' walls are taken to scatter every phonon. The conductivity in grains includes 0.30 W/(m K) of tunnelling, which was calculated again with the walls' scattering added to the modes' widths. The values by axis within one grain include tunnelling.", "Tunnelling isn't calculated again for the mean values without four-phonon scattering and with one isotope of each element, but is held at 0.30 W/(m K).", "By the fitted force constants, the lowest optical mode at Γ is 87 cm⁻¹, moving the atoms mostly along b, with 53% of its kinetic energy on La, 23% on K and 17% on Pd; and the lowest mode of the waves that double the cell, at q = (0, 0, 1/2), is 35 cm⁻¹, moving the atoms mostly along b, with 54% of its kinetic energy on La, 31% on Pd and 14% on O. Under 40 cm⁻¹ the fit can be off by tens of cm⁻¹, and can hide a weak instability. A mode can be low because its atoms are heavy, so these shares needn't show which atom is held most loosely.", "At 300 K its phonons are strongly damped. Heat then also shifts their frequencies, which is left out, and can change the value by a third or more.", "A separate calculation of its harmonic spectrum, by frozen waves, found no imaginary mode at its own wavevectors.", "The remaining notes are on the crystal's structure and ground state.", "In our tests on compounds of Rh, Ir, Pd, Pt or Au with oxygen or a halogen, so narrow a gap in r²SCAN was typically 45 to 65% narrower than HSE06's, which may itself be too wide."]}, "run_times": {"this_property": ["Drawing of randomly displaced supercells: 2 s on 4 vCPUs (AMD EPYC).", "r²SCAN single point, 96 runs: from 8 s (48 atoms, 2×2×2 k-mesh) to 36 s (60 atoms, 3×3×3 k-mesh) on 16 vCPUs (AMD EPYC), summing to 22 min.", "r²SCAN single point, 26 runs (36 atoms): from 20 s (2×2×2 k-mesh) to 35 s (12 k-points) on 4 vCPUs (AMD EPYC), summing to 12 min.", "r²SCAN DFPT permittivity and Born charges with their ground state (12 atoms, 128 k-points, further k-points of its own for the field's response): 2.0 min on 16 vCPUs (AMD EPYC).", "phono3py and FourPhonon, phonon Boltzmann transport with three-phonon scattering and randomly sampled four-phonon processes, after a fit of force constants to given forces (12 atoms, 910 three-phonon q-points): 8.9 min on 16 vCPUs (AMD EPYC).", "Together these used 9.6 vCPU-hours."]}}